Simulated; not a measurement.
{"formula": "BaAg2MgV2O8", "space_group": "P-3", "property": "point defect", "of": {"defect": "Si on V's site"}, "method": {"name": "HSE06 supercell at one k-point, with the atoms held where r²SCAN left them after a search in PBEsol, and corrected for its size", "program": "VASP 6.6.1, with our DFT code for the band gap and the permittivities, and pydefect 0.10.1 for the correction"}, "notes": ["Charges from +3 to −1 were calculated, in a supercell of 84 atoms whose images lie 9.5 Å apart. There, at one mean-value k-point, away from Γ, VASP relaxed 17 defect structures with PBEsol, and then, with r²SCAN, the best at each charge that the defect held. A relaxation stops, often at its first step in the second functional, once it is predicted to gain under 4 meV more in the first or 8 meV in the second, and that gain is counted. One that runs out of steps may have up to 50 meV left. The size correction (after Kumagai and Oba) uses a static permittivity of 10.4 to 16.7 by axis.", "VASP then ran HSE06 on six of the defect's structures and on the perfect cell, with the atoms held. Those are the states that were stable in r²SCAN or might become so, and the hybrid hasn't tested any other charge. The valence-band top is the perfect cell's highest level, moved by r²SCAN's step from its k-point to the true top, and the gap of 4.4 eV is HSE06's by our DFT code.", "The remaining notes are on the crystal's structure and ground state.", "r²SCAN puts Cu's and Ag's filled d levels too high, so such a compound's gap is typically 0.8 to 1.5 eV too narrow, and can close."], "caution": "Some of these results are doubtful; see the notes after them.", "values": {"stable_charges": null, "transition_levels": null}, "structure": {"cell": {"a": 5.509, "c": 7.215}, "sites": [["Ag", "2d", "1/3", "2/3", 0.3175], ["Ba", "1a", 0, 0, 0], ["Mg", "1b", 0, 0, 0.5], ["V", "2d", "1/3", "2/3", 0.7489], ["O", "2d", "1/3", "2/3", 0.9815], ["O", "6g", 0.0897, 0.3331, 0.6757]], "relaxed_in": "r²SCAN", "starting_structure": "a calculated one from the Materials Cloud three-dimensional crystals database, as copied in the data set Massive Atomic Diversity"}, "ground_state": {"method": "r²SCAN", "program": "our DFT code", "energy_above_hull_meV_per_atom": 0, "magnetic_order": "none"}, "notes_on_the_results": {"notes": ["Its levels in HSE06 aren't settled, since not every run finished soundly.", "Counting from the valence-band top, the study from r²SCAN's energies, in the same gap, has (+1/0) at 0.88 eV; (0/−1) at 1.08 eV. Not all of that study's levels are settled.", "These further numbers aren't settled. By HSE06's own states, at +2, +1, 0 and −1, (+2/+1) lies 0.03 eV above the valence-band top, (+1/0) lies 0.57 eV above the valence-band top and (0/−1) lies 0.80 eV above the valence-band top."], "on_the_method": {"known_error": "Only two deep acceptors' levels were checked, which were 0.06 and 0.13 eV deeper than measured."}}, "run_times": {"this_property": ["Our DFT code, r²SCAN single point (14 atoms, 4×4×4 k-mesh): 8 s on 4 vCPUs (AMD EPYC).", "Our DFT code, HSE06 single point with band energies (14 atoms, 24 k-points, bands at 2 k-points): 29 s on 16 vCPUs (AMD EPYC).", "Our DFT code, r²SCAN single point with band energies (14 atoms, 108 k-points, bands at 4 k-points): 10 s on 4 vCPUs (AMD EPYC).", "Our DFT code, r²SCAN DFPT Γ-point phonons, permittivity and Born charges with their ground state (14 atoms, 4×4×4 k-mesh, further k-points of its own for the field's response): 22 s on 16 vCPUs (AMD EPYC).", "Our DFT code, r²SCAN DFPT Γ-point phonons with their ground state (14 atoms, 192 k-points): 46 s on 16 vCPUs (AMD EPYC).", "pydefect, finite-size charge corrections, 29 runs: 2 to 6 s each on 4 vCPUs, summing to 73 s.", "Its runs, timed or not, include those on the perfect crystal, and the semilocal search for the defect's structures."]}}